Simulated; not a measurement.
{"property": "formation energy and charge levels of a defect in a 2D semiconductor or insulator", "host": "monolayer GaSe (GaSe type)", "formula": "GaSe", "defect": "vanadium (V) on a site of Se", "symbol": "V_Se", "series": ["Atoms on a site of Se, in monolayer GaSe, with what is put in changing", "Monolayers with V on the site of an anion, with the host changing"], "method": "Plane-wave PAW DFT in our DFT code, on a free-standing monolayer that repeats only in its plane, with no symmetry and no vibrations. r²SCAN+rVV10 made 121 rough relaxations in a cell of 48 sites at one k-point, from different sites, remade bonds, random moves and net spins, and from the lowest neutral shapes among 120 relaxations in a learned potential. The search had no starts from the learned potential PET-MAD. In 3,051 other cases its starts gave a neutral form over 0.1 eV (4% of a typical gap) below the other first starts' in 1.0%, and such a form of another defect in 2.4%. That test covered only neutral states. r²SCAN+rVV10 relaxed the lowest few at each charge in the main cell of 144 sites at Γ, and HSE06, which has no dispersion here, relaxed the lowest few of those, and each charge's shape at the next. r²SCAN+rVV10 also tried HSE06's lowest. rev-vdW-DF2 relaxed only r²SCAN+rVV10's lowest, or failing that HSE06's. Each of these three functionals has its own lattice, which is held. Forces were brought under 0.025 eV/Å. The charges from −2 to +2 were tried. The screened hybrid is a single point on HSE06's structure. It is r²SCAN with a share of exact exchange that follows the sheet's calculated screening, from 13% at short range to 100% at long range. Spin–orbit coupling is only in the values that name it, which are single points with any moment along the normal. Each listed charge's lowest state in the main cell was tested by our DFT code's search for lower electronic states. A charged cell is corrected to a lone defect by our own form of the dielectric-slab correction (after Komsa and others, Phys. Rev. X 4, 031044), with r²SCAN+rVV10's static polarisabilities and the far atoms' potentials.", "lab_check_and_known_error": "This kind missed its lab check for levels, sites and ionisation energies, and passed it for the type of doping. The levels were measured by tunnelling in Mo and W dichalcogenides on substrates, while these sheets are free, and are themselves uncertain by 0.1 to 0.35 eV. With spin–orbit shifts added, HSE06's one-electron levels missed 21 measured depths by 0.30 eV on average (14% of the gap, against a mark of 10%), mostly by being shallower, and ordered 87% of clearly different pairs rightly. Its charge transition levels missed 12 by 0.29 eV (15%), the screened hybrid's by 0.27 (14%), and both ordered only 55% rightly. HSE06 had the measured type of doping in 24 of 26 cases, and the site, shape or spin in 10 of 14, some of them measured on thicker crystals, and two hosts' ionisation energies missed by 3% on average. Before doubtful measurements were set aside those were 25 of 29, 10 of 15 and, for three hosts, 6%. No formation energy was checked against a measurement. In r²SCAN+rVV10, and mostly in Mo and W dichalcogenides, a cell about twice as large moved formation energies and levels by 0.02 eV on average (under 1% of the mean energy or gap), though a shallow carrier's can move by 0.2. In that functional VASP repeated 49 formation energies to 0.02 eV on average (0.7% of their mean size), and 99 levels to under 0.01 eV (0.3% of the gap). In 59 cases from across this kind, a search with three times the starts found an HSE06 state that was over 0.1 eV lower (4% of a typical gap) at 10 of 195 charges, by up to 0.85 eV, though at none in a Mo or W dichalcogenide.", "definitions": "A defect counts as named while its guests stay near their sites and no other atom leaves its own by most of a bond. Other defects of the same atoms, such as swaps, weren't searched in full. Charge transition levels are thermodynamic, between the lowest shapes and spins found at each charge, and include the weakly screened energy of charging a sheet in vacuum. Of the band gaps, only the screened hybrid's and G₀W₀'s have that energy too, so a level just beyond another method's edge (a negative depth) can be inside a free sheet's gap. The screened hybrid's depths can be a few tenths of an eV too large, as its gap is mostly wider than G₀W₀'s and lacks spin–orbit coupling. A substrate or a dielectric would narrow the gap, and make donors and acceptors shallower. A carrier spreads over the cell if its mean weight on the outer half of the atoms is over 60% of that on all. A charge that is only such a carrier isn't counted, and a method that doesn't hold a charge has no value for its levels. A defect that is positive at mid-gap acts as a donor, and one that is negative as an acceptor, while a neutral one may still be a deep trap. There two charges are given where a level lies within 0.1 eV, and a neutral defect's spread carrier counts as given up. The screening length is 2π times the in-plane polarisability. One-electron levels are Kohn–Sham eigenvalues above that method's valence band, aligned by the far atoms with no charge correction. They're among the ten bands on either side of the last filled one, less those that spread over the cell. Without spin or spin–orbit coupling each holds two electrons. HSE06's solid reservoirs have r²SCAN+rVV10's cells, which are scaled to its own minimum unless they hold layers, chains or molecules. In a limit that is rich in one of the host's elements, the monolayer sets the other's, and no further compound is considered. A method in which the monolayer is unstable against its elements has no such limits. Heights count from the bent sheet, and nearest atoms are in Å from the defect's middle, with z along the normal. Moments are Hirshfeld's. A small v is a vacancy.", "notes": ["HSE06 suits metals poorly, so its formation energies that rest on metallic vanadium are less sure, though the levels don't rest on that. In HSE06, r²SCAN+rVV10 and rev-vdW-DF2 that metal has a cohesion of about 3.5, 4.9 and 5.6 eV an atom.", "In HSE06 and r²SCAN+rVV10 neutral V_Se is metastable, since the same atoms are lower as another defect, which is described at the end. No barrier between them was calculated, and no other neutral value is of that form.", "V_Se(+2) is counted, in r²SCAN+rVV10 and the runs that start from it, with another shape. There: One V lies 0.29 Å outwards and 1.07 Å sideways from a site of Se, with 3 Ga at 2.64, 2.68 and 3.02 Å and 2 Se at 2.68 and 2.73 Å. Around a taken site of Se, Ga–Ga has closed from 3.75 to 3.22 Å. The sheet bends by 0.2 Å across the cell.", "V_Se(+2) ended with other moments in r²SCAN+rVV10 with spin–orbit coupling than it started with."], "host_values": {"lattice_constants_Å": {"HSE06": [3.776], "r²SCAN+rVV10": [3.751], "rev-vdW-DF2": [3.793]}, "bonds_in_HSE06_Å": {"Ga–Ga": [2.46], "Ga–Se": [2.47]}, "band_gap_eV": {"HSE06": 2.85, "screened hybrid": 3.74, "r²SCAN+rVV10": 2.59, "rev-vdW-DF2": 1.86, "r²SCAN+rVV10 with spin–orbit coupling": 2.57, "G₀W₀ from r²SCAN, on HSE06's structure": 3.68}, "valence_band_from_the_vacuum_eV": {"HSE06": -6.31, "screened hybrid": -6.79, "r²SCAN+rVV10": -6.08, "rev-vdW-DF2": -6.02, "r²SCAN+rVV10 with spin–orbit coupling": -6.06}, "static_screening_length_in_r²SCAN+rVV10_Å": 37.5, "carriers_trapped_by_the_perfect_sheet": {"about": "In the same cells and methods, the sheet with no defect was searched for a pair of holes or of electrons that traps itself, from joined atoms and broken bonds, and in HSE06 for a single carrier, from a few distortions. A positive depth means that they are lower trapped than in the band, and a negative one that the state is metastable. No barrier to trapping was calculated, and none of this was checked against a measurement.", "states": [{"carriers": "two electrons", "structure_in_HSE06": "One Ga lies 0.44 Å inwards and 0.91 Å sideways from a site of Ga, with 2 Ga at 2.42 and 2.65 Å and 2 Se at 2.49 Å. From it, that site's other neighbours are 1 Se at 3.48 Å. One Ga lies 0.45 Å inwards and 0.92 Å sideways from a site of Ga, with 2 Ga at 2.42 and 2.65 Å and 2 Se at 2.48 and 2.50 Å. From it, that site's other neighbours are 1 Se at 3.50 Å. Those two sites are 4.51 Å apart.", "transition": "(0/-2)", "below_the_conduction_band_eV": {"HSE06": -0.55, "screened hybrid": -0.11, "r²SCAN+rVV10": -0.57}}, {"carriers": "a hole", "structure_in_HSE06": "No bond is made or broken. The largest moment is 0.08 μB, on Se.", "transition": "(+1/0)", "above_the_valence_band_eV": {"HSE06": -0.27, "screened hybrid": 0.17}}, {"carriers": "two holes", "structure_in_HSE06": "Of the host's atoms, these have drawn apart: Ga–Ga from 2.46 to 4.26 Å.", "transition": "(+2/0)", "above_the_valence_band_eV": {"HSE06": -0.57, "screened hybrid": -0.21, "r²SCAN+rVV10": -0.91}}]}, "formation_energy_eV_per_formula_unit": {"HSE06": -1.42, "r²SCAN+rVV10": -1.26, "rev-vdW-DF2": -1.06}}, "formation_energy_when_neutral_eV": {"caution": "Some of these results are doubtful; see the notes after them.", "from non-magnetic bcc V and solid Se (P3_121)": {"HSE06": 3.92, "r²SCAN+rVV10": 4.69, "rev-vdW-DF2": 4.83}, "on the two limits": "They are lower bounds, since a guest's own compounds with the host's elements may form first, which can raise them by several eV.", "Ga-rich, with V from non-magnetic bcc V": {"HSE06": 2.5, "r²SCAN+rVV10": 3.43, "rev-vdW-DF2": 3.77}, "Se-rich, with V from non-magnetic bcc V": {"HSE06": 3.92, "r²SCAN+rVV10": 4.69, "rev-vdW-DF2": 4.83}, "notes_on_the_results": {"caution": ["At the charge 0 the same atoms were 0.8 eV lower as another defect, in HSE06, which isn't counted."]}}, "charge_with_the_Fermi_level_at_mid_gap": {"HSE06": "0", "screened hybrid": "0", "r²SCAN+rVV10": "0", "rev-vdW-DF2": "0"}, "charges_stable_within_the_gap": {"HSE06": [1, 0, -1], "screened hybrid": [1, 0, -1, -2]}, "charge_transition_levels": [{"transition": "(+2/+1)", "caution": "Some of these results are doubtful; see the notes after them.", "from_the_vacuum_eV": {"HSE06": -6.93, "screened hybrid": -6.97, "r²SCAN+rVV10": -6.92, "rev-vdW-DF2": -6.88, "r²SCAN+rVV10 with spin–orbit coupling": -6.96}, "above_the_valence_band_eV": {"HSE06": -0.62, "screened hybrid": -0.18, "r²SCAN+rVV10": -0.84, "rev-vdW-DF2": -0.86, "r²SCAN+rVV10 with spin–orbit coupling": -0.9}, "below_the_conduction_band_eV": {"HSE06": 3.46, "screened hybrid": 3.92, "r²SCAN+rVV10": 3.43, "rev-vdW-DF2": 2.73, "r²SCAN+rVV10 with spin–orbit coupling": 3.47}, "notes_on_the_results": {"caution": ["In HSE06 and the screened hybrid the perfect sheet's own level for trapped holes is deeper than this one or within 0.2 eV of it, so in this step the defect holds them little better, if at all. At the charge +2, r²SCAN+rVV10 has another shape or spin than HSE06, and rev-vdW-DF2 starts from that. At the charge +2 the same atoms were 0.4 eV lower as another defect, in HSE06, which isn't counted. At the charge +1 the same atoms were 0.2 eV lower as another defect, in r²SCAN+rVV10's rough search, which isn't counted."]}}, {"transition": "(+1/0)", "caution": "Some of these results are doubtful; see the notes after them.", "from_the_vacuum_eV": {"HSE06": -5.45, "screened hybrid": -5.54, "r²SCAN+rVV10": -5.54, "rev-vdW-DF2": -5.7, "r²SCAN+rVV10 with spin–orbit coupling": -5.54}, "above_the_valence_band_eV": {"HSE06": 0.86, "screened hybrid": 1.25, "r²SCAN+rVV10": 0.54, "rev-vdW-DF2": 0.32, "r²SCAN+rVV10 with spin–orbit coupling": 0.51}, "below_the_conduction_band_eV": {"HSE06": 1.98, "screened hybrid": 2.49, "r²SCAN+rVV10": 2.05, "rev-vdW-DF2": 1.54, "r²SCAN+rVV10 with spin–orbit coupling": 2.05}, "notes_on_the_results": {"caution": ["At the charge +1 the same atoms were 0.2 eV lower as another defect, in r²SCAN+rVV10's rough search, which isn't counted. At the charge 0 the same atoms were 0.8 eV lower as another defect, in HSE06, which isn't counted."]}}, {"transition": "(0/-1)", "caution": "Some of these results are doubtful; see the notes after them.", "from_the_vacuum_eV": {"HSE06": -4.1, "screened hybrid": -4.17, "r²SCAN+rVV10": -4.16, "rev-vdW-DF2": -4.37, "r²SCAN+rVV10 with spin–orbit coupling": -4.15}, "above_the_valence_band_eV": {"HSE06": 2.21, "screened hybrid": 2.62, "r²SCAN+rVV10": 1.93, "rev-vdW-DF2": 1.64, "r²SCAN+rVV10 with spin–orbit coupling": 1.9}, "below_the_conduction_band_eV": {"HSE06": 0.63, "screened hybrid": 1.11, "r²SCAN+rVV10": 0.66, "rev-vdW-DF2": 0.22, "r²SCAN+rVV10 with spin–orbit coupling": 0.67}, "notes_on_the_results": {"caution": ["At the charge 0 the same atoms were 0.8 eV lower as another defect, in HSE06, which isn't counted."]}}, {"transition": "(-1/-2)", "from_the_vacuum_eV": {"HSE06": -3.29, "screened hybrid": -3.38, "r²SCAN+rVV10": -3.25, "rev-vdW-DF2": -3.55, "r²SCAN+rVV10 with spin–orbit coupling": -3.25}, "above_the_valence_band_eV": {"HSE06": 3.03, "screened hybrid": 3.41, "r²SCAN+rVV10": 2.83, "rev-vdW-DF2": 2.47, "r²SCAN+rVV10 with spin–orbit coupling": 2.81}, "below_the_conduction_band_eV": {"HSE06": -0.18, "screened hybrid": 0.33, "r²SCAN+rVV10": -0.24, "rev-vdW-DF2": -0.6, "r²SCAN+rVV10 with spin–orbit coupling": -0.24}}], "agreement_of_the_methods": "HSE06, r²SCAN+rVV10 and rev-vdW-DF2 agree on the sign of the formation energy from the elements, and span 0.91 eV, or 19% of the largest. HSE06, screened hybrid, r²SCAN+rVV10 and rev-vdW-DF2 agree on its charge at mid-gap. From the vacuum, the 4 functionals' (+2/+1) levels span 0.09 eV, or 3% of HSE06's gap. From the vacuum, the 4 functionals' (+1/0) levels span 0.25 eV, or 9% of HSE06's gap. From the vacuum, the 4 functionals' (0/-1) levels span 0.27 eV, or 9% of HSE06's gap. From the vacuum, the 4 functionals' (-1/-2) levels span 0.30 eV, or 11% of HSE06's gap.", "states": [{"charge": 2, "method": "HSE06", "net_spin_μB": 5, "structure": "One V lies 0.43 Å outwards and 1.34 Å sideways from a site of Se, with 2 Se at 2.64 and 2.67 Å and 2 Ga at 2.70 and 2.72 Å. From it, that site's other neighbours are 1 Ga at 4.02 Å.", "largest_moments_μB": ["V 3.58", "Ga 0.28", "Ga 0.28", "Ga 0.11", "Se 0.10", "Se 0.08", "Ga 0.05"], "Bader_charges_e": ["V +0.78"], "one_electron_levels_in_the_gap_eV": {"HSE06": ["0.05: up, filled, 37% on Se, 33% on Ga, 30% on V", "2.20: up, empty, 45% on Ga, 33% on V, 23% on Se", "2.41: up, empty, 42% on V, 35% on Ga, 23% on Se", "2.57 (×2): up, empty, 49% on Ga, 30% on Se, 22% on V", "0.98: down, empty, 59% on Ga, 27% on Se, 14% on V", "1.94: down, empty, 55% on Ga, 28% on Se, 17% on V", "2.36: down, empty, 60% on Ga, 31% on Se, 8% on V", "2.70: down, empty, 50% on Ga, 47% on Se"], "r²SCAN+rVV10 with spin–orbit coupling": ["0.11: filled", "0.22: empty", "0.80: empty", "0.88: empty", "1.25: empty", "1.79: empty", "1.98: empty", "2.05: empty", "2.11: empty", "2.30: empty", "2.33: empty", "2.42 (×2): empty", "2.46 (×2): empty", "2.52: empty"]}, "charge_correction_eV": 2.98, "nearest_atoms": ["V -0.57 -0.36 2.70", "Se -3.08 0.35 2.30", "Ga -1.33 1.64 1.01", "Se -1.29 -2.90 2.33", "Ga 2.57 1.55 1.07", "Ga 0.62 -2.03 0.95", "Ga -3.24 -1.87 1.15", "Se 4.26 0.35 2.33", "Se 2.42 3.59 2.34", "Se 2.42 -2.90 2.31", "Se -1.32 3.65 2.34"]}, {"charge": 1, "method": "HSE06", "net_spin_μB": 4, "structure": "One V lies 0.42 Å outwards and 1.09 Å sideways from a site of Se, with 3 Ga at 2.67 (×2) and 3.12 Å and 2 Se at 2.72 and 2.74 Å. Around a taken site of Se, Ga–Ga has closed from 3.78 to 2.98 Å. The sheet bends by 0.2 Å across the cell.", "largest_moments_μB": ["V 3.33", "Ga 0.22", "Se 0.08", "Ga 0.08", "Se 0.05"], "Bader_charges_e": ["V +0.83"], "one_electron_levels_in_the_gap_eV": {"HSE06": ["0.09: up, filled, 55% on Se, 37% on Ga, 8% on V", "2.30: up, empty, 48% on V, 30% on Ga, 22% on Se", "2.51: up, empty, 42% on Ga, 33% on V, 25% on Se", "2.59: up, empty, 42% on Ga, 29% on Se, 29% on V", "2.64: up, empty, 53% on Ga, 33% on Se, 14% on V", "0.15: down, filled, 51% on Se, 44% on Ga, 5% on V", "1.70: down, empty, 56% on Ga, 28% on Se, 16% on V", "2.22: down, empty, 54% on Ga, 31% on Se, 15% on V", "2.72: down, empty, 50% on Ga, 42% on Se, 7% on V"], "r²SCAN+rVV10 with spin–orbit coupling": ["0.11: filled", "0.21: filled", "1.18: empty", "1.31: empty", "1.69: empty", "1.99: empty", "2.16: empty", "2.26: empty", "2.32: empty", "2.49 (×3): empty", "2.53 (×2): empty"]}, "charge_correction_eV": 0.76, "nearest_atoms": ["V 0.51 -0.20 2.65", "Ga -2.03 0.93 1.22", "Ga -0.82 -1.78 0.96", "Ga 1.51 1.46 0.83", "Se 1.22 -2.79 2.24", "Se 3.18 0.25 2.28", "Se -2.27 3.26 2.28", "Ga 3.26 -1.94 1.13", "Se -4.17 0.15 2.31", "Se 1.40 3.41 2.27", "Se -2.42 -3.05 2.30"], "next_states_found": [{"higher_by_eV": {"HSE06": 0.19}, "net_spin_μB": 2, "structure": "One V lies 0.39 Å outwards and 1.29 Å sideways from a site of Se, with 2 Se at 2.57 Å and 2 Ga at 2.59 Å. From it, that site's other neighbours are 1 Ga at 3.31 Å. Around a taken site of Se, Ga–Ga has closed from 3.78 to 3.09 Å and Ga–Ga has closed from 3.78 to 3.10 Å."}, {"higher_by_eV": {"HSE06": 0.72}, "net_spin_μB": 6, "structure": "One V lies 0.26 Å outwards from a site of Se, with 3 Ga at 2.69 Å."}]}, {"charge": 0, "method": "HSE06", "net_spin_μB": 3, "structure": "One V lies 0.34 Å outwards and 1.12 Å sideways from a site of Se, with 3 Ga at 2.54, 2.58 and 2.90 Å and 2 Se at 2.65 and 2.72 Å. Around a taken site of Se, Ga–Ga has closed from 3.78 to 2.85 Å and Ga–Ga has closed from 3.78 to 2.99 Å.", "largest_moments_μB": ["V 2.96", "Se 0.07"], "Bader_charges_e": ["V +0.88"], "one_electron_levels_in_the_gap_eV": {"HSE06": ["0.15: up, filled, 37% on Se, 34% on Ga, 29% on V", "0.25: up, filled, 40% on Se, 32% on Ga, 28% on V", "2.50: up, empty, 38% on V, 37% on Ga, 24% on Se", "2.71: up, empty, 47% on Ga, 36% on Se, 17% on V", "2.78: up, empty, 44% on V, 33% on Ga, 23% on Se", "0.21: down, filled, 55% on Se, 42% on Ga", "0.80: down, filled, 52% on Ga, 32% on Se, 16% on V", "2.33: down, empty, 52% on Ga, 32% on Se, 15% on V"], "r²SCAN+rVV10 with spin–orbit coupling": ["0.15: filled", "0.21: filled", "0.29: filled", "0.64 (×2): filled", "1.63: empty", "1.82: empty", "2.19: empty", "2.32: empty", "2.45: empty", "2.51 (×2): empty"]}, "nearest_atoms": ["V 0.49 -0.27 2.61", "Ga -1.76 0.96 1.27", "Ga -0.90 -1.75 1.02", "Ga 1.15 1.56 0.97", "Se 1.24 -2.79 2.27", "Se 3.12 0.33 2.29", "Ga 3.25 -1.85 1.16", "Se -2.23 3.35 2.30", "Se -4.08 0.22 2.31"], "next_states_found": [{"higher_by_eV": {"HSE06": 0.22}, "net_spin_μB": 5, "structure": "One V lies 0.53 Å outwards from a site of Se, with 3 Ga at 2.64 Å."}]}, {"charge": -1, "method": "HSE06", "net_spin_μB": 4, "structure": "One V lies 0.33 Å outwards and 1.04 Å sideways from a site of Se, with 3 Ga at 2.52 (×2) and 2.68 Å and 2 Se at 2.78 Å. Around a taken site of Se, Ga–Ga has closed from 3.78 to 2.82 Å and Ga–Ga has closed from 3.78 to 2.83 Å.", "largest_moments_μB": ["V 3.36", "Ga 0.10", "Ga 0.10", "Ga 0.10", "Se 0.09", "Se 0.09"], "Bader_charges_e": ["V +0.72"], "one_electron_levels_in_the_gap_eV": {"HSE06": ["0.26: up, filled, 55% on Se, 36% on Ga, 9% on V", "0.48 (×2): up, filled, 48% on V, 26% on Ga, 26% on Se", "0.80: up, filled, 81% on V, 10% on Se, 8% on Ga", "0.91: up, filled, 60% on V, 25% on Ga, 15% on Se", "1.07: up, filled, 70% on V, 16% on Se, 15% on Ga", "0.05: down, filled, 61% on Se, 38% on Ga", "0.39: down, filled, 51% on Se, 45% on Ga", "1.09: down, filled, 56% on Ga, 33% on Se, 12% on V", "2.57: down, empty, 55% on Ga, 33% on Se, 11% on V"], "r²SCAN+rVV10 with spin–orbit coupling": ["0.06 (×3): filled", "0.27: filled", "0.37: filled", "0.46: filled", "0.71: filled", "0.97: filled", "1.17: filled", "1.33: filled", "1.54: filled", "2.12: empty", "2.49: empty", "2.54: empty"]}, "charge_correction_eV": 0.7, "nearest_atoms": ["V 0.00 0.00 2.63", "Ga 2.05 1.19 1.38", "Ga -0.68 1.84 1.04", "Ga 1.25 -1.50 1.04", "Se -0.86 -2.63 2.30", "Se -2.70 0.57 2.30", "Ga -2.78 -1.60 1.17", "Se 4.51 0.47 2.36", "Se 2.67 3.68 2.36"], "next_states_found": [{"higher_by_eV": {"HSE06": 0.01}, "net_spin_μB": 4, "structure": "One V lies 0.59 Å outwards and 0.15 Å sideways from a site of Se, with 3 Ga at 2.55, 2.57 and 2.59 Å. Around a taken site of Se, Ga–Ga has closed from 3.78 to 3.00 Å."}, {"higher_by_eV": {"HSE06": 0.07}, "net_spin_μB": 2, "structure": "One V lies 0.36 Å outwards and 1.03 Å sideways from a site of Se, with 3 Ga at 2.49, 2.51 and 2.68 Å and 2 Se at 2.75 and 2.85 Å. Around a taken site of Se, Ga–Ga has closed from 3.78 to 2.93 Å and Ga–Ga has closed from 3.78 to 3.04 Å."}]}, {"charge": -2, "method": "HSE06", "net_spin_μB": 3, "structure": "One V lies 0.61 Å outwards from a site of Se, with 3 Ga at 2.51 Å. Around a taken site of Se, Ga–Ga has closed from 3.78 to 3.27 Å (×2) and Ga–Ga has closed from 3.78 to 3.28 Å.", "largest_moments_μB": ["V 3.07"], "Bader_charges_e": ["V +0.70"], "one_electron_levels_in_the_gap_eV": {"HSE06": ["0.17 (×2): up, filled, 65% on Se, 35% on Ga", "0.37: up, filled, 45% on Se, 38% on Ga, 17% on V", "0.59: up, filled, 71% on V, 18% on Se, 11% on Ga", "0.66 (×2): up, filled, 84% on V, 9% on Se, 8% on Ga", "1.02 (×2): up, filled, 41% on Ga, 35% on V, 24% on Se", "0.17 (×2): down, filled, 65% on Se, 35% on Ga", "0.53: down, filled, 46% on Ga, 46% on Se, 8% on V", "1.57 (×2): down, filled, 53% on Ga, 30% on Se, 16% on V"], "r²SCAN+rVV10 with spin–orbit coupling": ["0.16 (×4): filled", "0.35: filled", "0.51: filled", "1.01 (×2): filled", "1.27: filled", "1.41 (×2): filled", "1.48 (×2): filled", "2.49: empty"]}, "charge_correction_eV": 2.78, "nearest_atoms": ["V 0.00 0.00 3.10", "Ga 0.00 -1.89 1.45", "Ga -1.64 0.94 1.45", "Ga 1.64 0.94 1.45", "Se -1.91 3.34 2.45", "Se 1.94 -3.33 2.45", "Se -1.94 -3.33 2.44", "Se -3.85 -0.02 2.44", "Se 1.91 3.34 2.45", "Se 3.85 -0.02 2.45"], "next_states_found": [{"higher_by_eV": {"HSE06": 0.11}, "net_spin_μB": 3, "structure": "One V lies 0.47 Å outwards and 0.99 Å sideways from a site of Se, with 3 Ga at 2.38 and 2.59 (×2) Å and 2 Se at 2.87 Å. Around a taken site of Se, Ga–Ga has closed from 3.78 to 3.07 Å and Ga–Ga has closed from 3.78 to 3.19 Å (×2). The sheet bends by 0.2 Å across the cell."}, {"higher_by_eV": {"HSE06": 0.76}, "net_spin_μB": 5, "structure": "One V lies 0.83 Å outwards and 0.23 Å sideways from a site of Se, with 3 Ga at 2.63 Å. Around a taken site of Se, Ga–Ga has closed from 3.78 to 2.87 Å and Ga–Ga has closed from 3.78 to 2.90 Å."}]}], "lowest_neutral_shapes_of_the_search": [{"method": "r²SCAN+rVV10, roughly, in the small cell", "above_the_lowest_eV": 0.0, "net_spin_μB": 3, "structure": "One V lies 0.33 Å outwards and 1.11 Å sideways from a site of Se, with 3 Ga at 2.52, 2.54 and 2.86 Å and 2 Se at 2.64 and 2.71 Å. Around a taken site of Se, Ga–Ga has closed from 3.75 to 2.82 Å and Ga–Ga has closed from 3.75 to 2.96 Å."}, {"method": "r²SCAN+rVV10, roughly, in the small cell", "above_the_lowest_eV": 0.26, "net_spin_μB": 1, "structure": "One V lies 0.97 Å from the sheet's middle plane, with 6 Ga at 2.33 (×2), 2.66 (×2), 2.93 and 3.04 Å and 2 Se at 2.71 and 2.75 Å. A site of Se is empty, and around it Ga–Ga is 2.91 (×2) and 4.17 Å, against 3.75 Å in the perfect sheet."}, {"method": "r²SCAN+rVV10, roughly, in the small cell", "above_the_lowest_eV": 0.32, "net_spin_μB": 5, "structure": "One V lies 0.36 Å outwards and 0.68 Å sideways from a site of Se, with 3 Ga at 2.54 and 2.65 (×2) Å and 2 Se at 3.08 and 3.13 Å. Around a taken site of Se, Ga–Ga has closed from 3.75 to 3.09 Å."}, {"method": "r²SCAN+rVV10, roughly, in the small cell", "above_the_lowest_eV": 0.35, "net_spin_μB": 5, "structure": "One V lies 0.52 Å outwards and 0.07 Å sideways from a site of Se, with 3 Ga at 2.62 (×2) and 2.63 Å."}], "the_same_neutral_atoms_as_another_defect": {"lower_by_eV": {"HSE06": 0.83, "r²SCAN+rVV10": 1.11}, "method": "HSE06", "net_spin_μB": 1, "structure": "One V lies 2.43 Å inwards and 0.09 Å sideways from a site of Se, with 6 Ga at 2.44 (×3) and 2.56 (×3) Å and 1 Se at 2.71 Å. Around a taken site of Se, Ga–Ga has closed from 3.78 to 3.26 Å and Ga–Ga has closed from 3.78 to 3.28 Å."}, "run_times": ["r²SCAN+rVV10 single point in our DFT code (48 atoms): 17 s on 4 vCPUs (AMD EPYC).", "r²SCAN+rVV10 rough relaxations of the search, up to eight in turn, in our DFT code, 26 runs (48 atoms): 124 to 5,590 s each on 4 vCPUs (AMD EPYC 9755).", "relaxations with a learned potential, and not DFT (48 atoms): 6 s on one shared H100.", "r²SCAN+rVV10 single point in our DFT code, 7 runs (144 atoms): 64 to 401 s each on 16 vCPUs (AMD EPYC, AMD EPYC 9755).", "r²SCAN+rVV10 relaxation in our DFT code, 20 runs (144 atoms): 317 to 1,143 s each on 16 vCPUs (AMD EPYC 9755, Intel Xeon 6975P-C).", "HSE06 single point in our DFT code (144 atoms): 14 s on one H200.", "HSE06 relaxation in our DFT code, 28 runs (144 atoms): 22 to 82 s each on one H100.", "r²SCAN+rVV10 search for a lower electronic state in our DFT code, 10 runs (144 atoms): 716 to 3,077 s each on 16 vCPUs (AMD EPYC 9755, Intel Xeon 6975P-C).", "HSE06 search for a lower electronic state in our DFT code, 7 runs (144 atoms): 68 to 94 s each on one H100.", "screened hybrid single point in our DFT code (144 atoms): 48 s on one H200.", "screened hybrid single point with a search for a lower electronic state in our DFT code, 5 runs (144 atoms): 187 to 235 s each on one H100.", "rev-vdW-DF2 single point in our DFT code (144 atoms): 47 s on 16 vCPUs (AMD EPYC).", "rev-vdW-DF2 relaxation with a search for a lower electronic state in our DFT code, 5 runs (144 atoms): 694 to 952 s each on 16 vCPUs (AMD EPYC 9755).", "r²SCAN+rVV10 spin–orbit single point in our DFT code (144 atoms): 16 s on one H200.", "r²SCAN+rVV10 spin–orbit single point with a search for a lower electronic state in our DFT code, 5 runs (144 atoms): 54 to 119 s each on one H100."]}